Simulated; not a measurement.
{"formula": "Sr2Pd4Sn3As", "space_group": "P-4m2", "property": "orbital make-up of the electronic states", "method": {"name": "r²SCAN, with Löwdin's projections of the states", "program": "our DFT code", "known_error": "In our tests on 61 crystals, our DFT code and VASP agreed within 0.05 eV on a centre and 1 point on a share nine times in ten, but another choice of orbitals often changes a share by 10 to 60% of itself, and typically moves a centre by 0.1 eV, or by 0.3 for an early metal's d and 0.7 for a metal's p."}, "notes": ["Our DFT code projects the states on free atoms' orbitals, made orthogonal by Löwdin's method, and our own script averages over energy, so counts and shares are approximate.", "A shell's centre is the mean energy of the middle 80% of its filled states, over all its element's atoms, and its marks are the means around their 10% and 90% points. Its count includes its share of the bonds, so a formally empty shell has one too.", "Energies are from the Fermi level, and states are counted down to −12 eV, or −17 for Sn 5s, Sn 5p, As 4s and As 4p. A shell may have gaps between its marks, so its centre is a mean and needn't be a level. Weight in a distant band can pull a mark far out, and the centre too.", "Densities of states are of both spins, and are converged to about 5%, except beside narrow peaks and in dips. Those at the Fermi level are averaged over about 0.1 eV, so beside a steep edge they take in its tail.", "The rest of the states lies in shells that aren't named, such as most elements' outer s, or in no orbital, as between the atoms. Most metals' empty p shells aren't projected on, so their neighbours' counts and shares take in part of that weight.", "The empty d shell of Sr is projected on for the shares, and not for the counts.", "The d shell of Sr is wide enough to take in part of the neighbours' states, so its weight at the Fermi level can be too high.", "These states are calculated without spin–orbit coupling, which would split Sn 5p."], "values": {"filled_shells": {"Pd 4d": {"electrons_per_atom": 9.4, "centre_eV": -3.31, "lower_mark_eV": -4.6, "upper_mark_eV": -1.9}, "Sn 5s": {"electrons_per_atom": 1.5, "centre_eV": -7.54, "lower_mark_eV": -8.7, "upper_mark_eV": -1.9}, "Sn 5p": {"electrons_per_atom": 2.9, "centre_eV": -2.78, "lower_mark_eV": -4.9, "upper_mark_eV": -0.4}, "As 4s": {"electrons_per_atom": 1.8, "centre_eV": -11.08, "lower_mark_eV": -11.9, "upper_mark_eV": -4.5}, "As 4p": {"electrons_per_atom": 3.8, "centre_eV": -3.27, "lower_mark_eV": -5.7, "upper_mark_eV": -0.7}}, "states_at_the_fermi_level_per_eV_per_atom": 0.44, "mean_states_per_eV_per_atom_in_ranges_from_the_fermi_level": {"−1.5 to 0 eV": 0.51, "−0.3 to 0 eV": 0.44, "0 to 0.3 eV": 0.49, "0 to 1.5 eV": 0.39}, "shares_at_the_fermi_level_percent": {"Sn 5p": 40, "Pd 4d": 23, "Sr 4d": 17, "As 4p": 7, "Sn 5s": 4, "As 4s": 1, "the rest": 7}, "states_at_the_fermi_level_per_eV_per_atom_of_its_element": {"Sr 4d": 0.38, "Pd 4d": 0.26, "Sn 5s": 0.06, "Sn 5p": 0.58, "As 4s": 0.051, "As 4p": 0.33}}, "structure": {"cell": {"a": 4.664, "c": 10.422}, "sites": [["Sr", "2g", 0, 0.5, 0.2548], ["Pd", "1a", 0, 0, 0], ["Pd", "1b", 0.5, 0.5, 0], ["Pd", "2g", 0, 0.5, 0.6205], ["Sn", "1c", 0.5, 0.5, 0.5], ["Sn", "2g", 0, 0.5, 0.8769], ["As", "1d", 0, 0, 0.5]], "relaxed_in": "r²SCAN", "starting_structure": "a calculated one from the Alexandria database"}, "ground_state": {"method": "r²SCAN", "program": "our DFT code", "energy_above_hull_meV_per_atom": 61, "magnetic_order": "none"}, "notes_on_the_results": {"notes": ["Within 1.5 eV of the Fermi level the density of states, per eV and atom and averaged over about 0.1 eV, is highest (0.61) at −0.90 eV. Within 1.5 eV of the Fermi level it is lowest (0.30) at +1.25 eV."]}, "run_times": {"this_property": ["Our DFT code, r²SCAN single point with density of states, 2 runs (10 atoms, 256 k-points, 1,372-point k-mesh for the density of states): 42 to 43 s each on 16 vCPUs (AMD EPYC).", "Of these, the runs added for the analysis of the shells (methods run: r²SCAN) used 11 vCPU-minutes.", "Of these, the runs added for the analysis of the Fermi level (methods run: r²SCAN) used 11 vCPU-minutes.", "A calculation may also rest on runs that weren't added for it."]}}